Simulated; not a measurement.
{"formula": "Sr2Ag4InSn3", "space_group": "P-4m2", "property": "plasma frequency and Fermi velocity", "method": {"name": "r²SCAN", "program": "The DFT code and BoltzTraP2 26.3.1", "known_error": "In our tests on 28 metals, its plasma frequencies missed the measured ones by 13% in the median and were mostly too high, most of all in the magnets Fe and FeSn, at 1.7 and 2.6 times the measured."}, "notes": ["BoltzTraP2 interpolated the bands from 544 irreducible k-points. The sums over the Fermi surface are at 300 K, without spin–orbit coupling. The plasma frequency is Drude's, unscreened. All electrons are taken to have one mean free path λ, which isn't calculated. Correlations that make electrons heavier are left out."], "structure": {"cell": {"a": 4.635, "c": 11.8}, "sites": [["Sr", "2g", 0, 0.5, 0.2425], ["Ag", "1a", 0, 0, 0], ["Ag", "1b", 0.5, 0.5, 0], ["Ag", "2g", 0, 0.5, 0.639], ["In", "1c", 0.5, 0.5, 0.5], ["Sn", "1d", 0, 0, 0.5], ["Sn", "2g", 0, 0.5, 0.8686]], "relaxed_in": "r²SCAN", "starting_structure": "a calculated one from the Alexandria database"}, "values": {"plasma_frequency_eV": 5.03, "rms_fermi_velocity_1e5_m_per_s": 7.67, "resistivity_times_mean_free_path_1e-16_ohm_m2": 15.3, "lowest_plasma_frequency_eV": 4.33, "highest_plasma_frequency_eV": 5.34, "resistivity_times_mean_free_path_along_best_axis_1e-16_ohm_m2": 13.4, "resistivity_times_mean_free_path_along_worst_axis_1e-16_ohm_m2": 21.4}, "ground_state": {"method": "r²SCAN", "program": "dft", "energy_above_hull_meV_per_atom": 17, "magnetic_order": "none"}, "notes_on_the_results": {"notes": ["The plasma frequency is 5.34 eV in the ab plane and 4.33 along c, with a root mean square of 5.03. On their own k-mesh, these sums have 0.42 states per eV and atom at the Fermi level.", "The resistivity times λ is 13.4 × 10⁻¹⁶ Ω m² in the ab plane and 21.4 along c, with a harmonic mean of 15.3."]}, "run_times": {"this_property": ["r²SCAN single point with band energies (10 atoms, 196 k-points, bands at 40 k-points): 29 s on 4 vCPUs (AMD EPYC).", "r²SCAN single point with band energies, 6 runs (10 atoms, 196 k-points): from 16 s (bands at 92 k-points) to 43 s (bands at 320 k-points) on 16 vCPUs (AMD EPYC), summing to 3.1 min.", "BoltzTraP2, band interpolation and Boltzmann transport, 4 runs (10 atoms, 6 bands): from 6 s (92 irreducible k-points) to 8 s (544 irreducible k-points) on 4 vCPUs (Intel Xeon), summing to 27 s.", "Together these used 53 vCPU-minutes."]}}